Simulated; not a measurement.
{"formula": "Sc2Al2Ge2C", "space_group": "I4/mmm", "property": "Bader charges", "method": {"name": "r²SCAN, with Bader's analysis of the density", "program": "our DFT code", "known_error": "In our tests on over 100 crystals, our DFT code's and VASP's mean charges of an element differed by 0.01 e in the median, and by about 0.3 e at most, in perchlorates, where our DFT code's match a calculation with all the electrons."}, "notes": ["A Bader charge is not an oxidation state: in a salt it's usually smaller, and in an alloy it also counts how the atoms share the space.", "Our own script averages the atoms' charges, and gives any maximum of the density on a bond between two like atoms of a non-metal or metalloid to those atoms.", "Electrons between the atoms, as in an electride, count as an atom's unless the density has a maximum there."], "structure": {"cell": {"a": 4.005, "c": 14.063}, "sites": [["Sc", "4e", 0, 0, 0.1596], ["Al", "4c", 0, 0.5, 0], ["Ge", "4e", 0, 0, 0.3609], ["C", "2a", 0, 0, 0]], "relaxed_in": "r²SCAN", "starting_structure": "a calculated one from the Alexandria database"}, "values": {"mean_charges_e": {"Sc": 1.59, "Al": 2.1, "Ge": -2.14, "C": -3.11}, "mean_basin_volumes_Å3": {"Sc": 11.3, "Al": 5.7, "Ge": 30.8, "C": 17.1}}, "ground_state": {"method": "r²SCAN", "program": "our DFT code", "energy_above_hull_meV_per_atom": 36, "magnetic_order": "none"}, "run_times": {"this_property": ["Our DFT code, r²SCAN single point with Bader charges (7 atoms, 800 k-points): 21 s on 4 vCPUs (AMD EPYC)."]}}